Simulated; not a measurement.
{"formula": "Ag8GeTe6", "space_group": "Pmn2_1", "property": "spin–orbit splittings at the band edges", "method": {"name": "r²SCAN with spin–orbit coupling", "program": "dft", "known_error": "In our tests on 11 semiconductors with no atom heavier than tellurium, r²SCAN's split-off energies were typically 5% under the measured ones (in Carrier and Wei, arXiv:cond-mat/0403409), while its gaps are usually too narrow, and its spin splittings have had only one test against measurement (Sakano et al., arXiv:1205.3005)."}, "notes": ["The bands, and so the gap, were made self-consistent with spin–orbit coupling, with no atom moved.", "Coordinates of k are in the reciprocal axes of the conventional cell.", "The remaining notes are on the crystal's structure and ground state.", "r²SCAN+rVV10 puts Cu's and Ag's filled d levels too high, so such a compound's gap is typically 0.6 to 1.1 eV too narrow, and can close."], "caution": "Some of these results are doubtful; see the notes after them.", "structure": {"cell": {"a": 8.209, "b": 8.132, "c": 11.65}, "sites": [["Ag", "2a", 0, 0.0885, 0], ["Ag", "2a", 0, 0.2223, 0.4174], ["Ag", "4b", 0.1862, 0.0159, 0.2114], ["Ag", "4b", 0.1793, 0.6533, 0.1276], ["Ag", "4b", 0.2139, 0.6018, 0.8013], ["Ge", "2a", 0, 0.7461, 0.4745], ["Te", "2a", 0, 0.0028, 0.5997], ["Te", "2a", 0, 0.3051, 0.1864], ["Te", "2a", 0, 0.4847, 0.5959], ["Te", "2a", 0, 0.7637, 0.9449], ["Te", "4b", 0.2394, 0.251, 0.854]], "relaxed_in": "r²SCAN+rVV10", "starting_structure": "a calculated one from the Alexandria database"}, "values": {"r²SCAN_gap_without_the_coupling_eV": 0.38, "r²SCAN_gap_with_the_coupling_eV": 0.29, "valence_top_at": "Γ", "conduction_bottom_at": "near k = (0.02, 0, 0)", "valence_spin_splitting_meV": 0, "valence_spin_splitting_coefficient_α_eV_Å": 0.07, "conduction_spin_splitting_meV": 16, "conduction_spin_splitting_coefficient_α_eV_Å": 0.54}, "measured": ["Measured on Ag8GeTe6 (F-43m): optical gap 0.43 eV (293 K, absorption edge).", "Measured on Ag8GeTe6 (F-43m): optical gap 0.47 eV (295 K, absorption edge)."], "ground_state": {"method": "r²SCAN+rVV10", "program": "dft", "energy_above_hull_meV_per_atom": 7, "magnetic_order": "none"}, "notes_on_the_results": {"notes": ["r²SCAN's gap with the coupling, 0.29 eV, is well under HSE06's with spin–orbit coupling, 0.58, which can make the spin splittings many times too large.", "Without the coupling, the valence edge at Γ has three levels within 159 meV. With it, the second pair of levels there lies 117 meV lower than the first, and the third 264 meV lower. The closest fit to one threefold level has a split-off energy of 172 meV. That doesn't count as a value, since without the coupling another level lies only 58 meV beyond them, and may be among those pairs.", "Without the coupling, the conduction edge isn't a threefold level that lies clear of the other bands, so it gets no split-off energy.", "Spins at the valence edge: the band's two branches lie within 1 meV of each other. Near Γ they part by 2αk, with a linear coefficient α of 0.07 eV Å along [0 1 0] and next to nothing across it. The spins keep mostly to one axis, along [1 0 0]. Their component along it makes up 98% of their squared length, with each direction of k weighted by its splitting squared. Rashba's pattern makes up 35% of the spins' squared length, with the same weights.", "Spins at the conduction edge: the band's two branches lie 16 meV apart. The edge lies 0.016 Å⁻¹ from Γ, where time reversal makes them meet, and 4.7 meV lower than the band there. Near Γ they part by 2αk, with a linear coefficient α of 0.54 eV Å along [1 0 0], 0.45 along [0 1 0], and next to nothing at right angles to both. The spins circle round the point at right angles to k, in Rashba's pattern. Their component along any one axis makes up at most 59% of their squared length, with each direction of k weighted by its splitting squared. Rashba's pattern makes up 99% of the spins' squared length, with the same weights.", "The remaining notes are on the crystal's structure and ground state.", "The crystal's relaxation moved far from the starting structure.", "The crystal lies 7 meV per atom above another structure of this formula, one built by analogy with a form of Ag₈GeS₆, in space group Pna2_1.", "The ground state's band edges weren't searched for again with spin–orbit coupling, so its gap with that may be too wide."]}, "run_times": {"this_property": ["r²SCAN single point (30 atoms, 18 k-points): 57 s on 4 vCPUs (Intel Xeon).", "r²SCAN single point (30 atoms, 72 k-points): 41 s on 16 vCPUs (Intel Xeon).", "r²SCAN single point with band energies, 2 runs (30 atoms, 36 k-points): 22 s (bands at 4 k-points) and 1.8 min (bands at 66 k-points) on 16 vCPUs (Intel Xeon).", "r²SCAN+SOC single point with band energies (30 atoms, 24 k-points, with a search for the band edges over many further k-points): 18 min on 16 vCPUs (Intel Xeon).", "Together these used 5.5 vCPU-hours."]}}